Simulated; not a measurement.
{"formula": "CaMg7Zn5", "space_group": "Imm2", "property": "orbital make-up of the electronic states", "method": {"name": "r²SCAN, with Löwdin's projections of the states", "program": "our DFT code", "known_error": "In our tests on 61 crystals, our DFT code and VASP agreed within 0.05 eV on a centre and 1 point on a share nine times in ten, but another choice of orbitals often changes a share by 10 to 60% of itself, and typically moves a centre by 0.1 eV, or by 0.3 for an early metal's d and 0.7 for a metal's p."}, "notes": ["Our DFT code projects the states on free atoms' orbitals, made orthogonal by Löwdin's method, and our own script averages over energy, so counts and shares are approximate.", "A shell's centre is the mean energy of the middle 80% of its filled states, over all its element's atoms, and its marks are the means around their 10% and 90% points. Its count includes its share of the bonds, so a formally empty shell has one too.", "In our tests against measurement (in arXiv:1505.05245 and arXiv:2007.11150), r²SCAN put the d states of Zn and Cd 1.6 to 3.2 eV too high.", "Energies are from the Fermi level, and states are counted down to −17 eV. A shell may have gaps between its marks, so its centre is a mean and needn't be a level. Weight in a distant band can pull a mark far out, and the centre too.", "Densities of states are of both spins, and are converged to about 5%, except beside narrow peaks and in dips. Those at the Fermi level are averaged over about 0.1 eV, so beside a steep edge they take in its tail.", "The empty d shell of Ca is projected on for the shares, and not for the counts.", "The d shell of Ca is wide enough to take in part of the neighbours' states, so its weight at the Fermi level can be too high."], "caution": "Some of these results are doubtful; see the notes after them.", "values": {"filled_shells": {"Zn 3d": {"electrons_per_atom": 10.0, "centre_eV": -7.57, "lower_mark_eV": -7.9, "upper_mark_eV": -7.3}}, "states_at_the_fermi_level_per_eV_per_atom": 0.3, "mean_states_per_eV_per_atom_in_ranges_from_the_fermi_level": {"−1.5 to 0 eV": 0.37, "−0.3 to 0 eV": 0.38, "0 to 0.3 eV": 0.3, "0 to 1.5 eV": 0.31}, "shares_at_the_fermi_level_percent": {"Ca 3d": 18, "Zn 3d": 1, "the rest": 81}, "states_at_the_fermi_level_per_eV_per_atom_of_its_element": {"Ca 3d": 0.73, "Zn 3d": 0.005}}, "structure": {"cell": {"a": 5.404, "b": 9.592, "c": 9.722}, "sites": [["Ca", "2a", 0, 0, 0], ["Mg", "2a", 0, 0, 0.3393], ["Mg", "2a", 0, 0, 0.6442], ["Mg", "2b", 0, 0.5, 0.2705], ["Mg", "4d", 0, 0.295, 0.4964], ["Mg", "4d", 0, 0.3481, 0.9892], ["Zn", "2b", 0, 0.5, 0.7111], ["Zn", "8e", 0.2495, 0.2561, 0.7434]], "relaxed_in": "r²SCAN", "starting_structure": "a calculated one from the Alexandria database"}, "ground_state": {"method": "r²SCAN", "program": "our DFT code", "energy_above_hull_meV_per_atom": 10, "magnetic_order": "none"}, "notes_on_the_results": {"notes": ["Within 1.5 eV of the Fermi level the density of states, per eV and atom and averaged over about 0.1 eV, is highest (0.43) at −0.40 eV. Within 1.5 eV of the Fermi level it is lowest (0.26) at +0.45 eV.", "The rest of the states lies in shells that aren't named, such as most elements' outer s, or in no orbital, as between the atoms. At the Fermi level it is so large that the named shells are a poor description. Most metals' empty p shells aren't projected on, so their neighbours' counts and shares take in part of that weight."]}, "run_times": {"this_property": ["Our DFT code, r²SCAN single point with density of states, 2 runs (13 atoms, 8×8×8 k-mesh, 14×14×14 k-mesh for the density of states): 88 s to 1.8 min each on 16 vCPUs (AMD EPYC).", "Of these, the runs added for the analysis of the shells (methods run: r²SCAN) used 23 vCPU-minutes.", "Of these, the runs added for the analysis of the Fermi level (methods run: r²SCAN) used 28 vCPU-minutes.", "A calculation may also rest on runs that weren't added for it."]}}